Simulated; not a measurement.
{"formula": "PbCO3", "space_group": "Pnma", "property": "relaxed structure and ground state", "method": {"name": "BLYP", "program": "dft", "in_general": "The crystal is relaxed with density functional theory in a plane-wave PAW code, using BLYP, a GGA functional, with spin. DFT starts from a learned potential's guess (PET-MAD or PET-OMat) where that lies near the starting structure, and from the starting structure too where the guess goes far. A few collinear magnetic orders are tried wherever a moment survives, and the relaxation keeps the starting symmetry unless such an order lowers it. All this is at 0 K, for perfectly ordered crystals, without zero-point energy, spin–orbit coupling, a Hubbard U or long-range dispersion forces.", "caveats": ["Spin–orbit coupling, which is left out, may narrow this gap. In our tests on 186 insulators with lead, pooled over methods from PBE and r²SCAN to hybrids and G₀W₀, it took 0.3 eV off the gap in the median, and up to 1.4."]}, "structure": {"cell": {"a": 6.445, "b": 5.291, "c": 8.642}, "sites": [["Pb", "4c", 0.2496, 0.25, 0.083], ["C", "4c", 0.0819, 0.25, 0.7373], ["O", "4c", 0.0884, 0.25, 0.5866], ["O", "8d", 0.0849, 0.037, 0.8124]], "relaxed_in": "BLYP", "starting_structure": "a measured one from the Crystallography Open Database", "before_relaxation": {"space_group": "Pnma", "cell": {"a": 6.141, "b": 5.179, "c": 8.492}, "sites": [["Pb", "4c", 0.2456, 0.25, 0.083], ["C", "4c", 0.0872, 0.25, 0.7378], ["O", "4c", 0.0965, 0.25, 0.587], ["O", "8d", 0.0889, 0.0356, 0.814]]}}, "values": {"volume_Å3_per_atom": 14.74, "density_g_per_cm3": 6.02, "formation_energy_eV_per_atom": -1.414, "band_gap_eV": 3.31, "least_direct_gap_eV": 3.31, "magnetic_order": "none"}, "measured": ["Measured at an unlisted temperature: a = 6.141 Å, b = 5.179 Å and c = 8.492 Å (Chevrier et al., Zeitschrift für Kristallographie, 1992; COD 9008411). The relaxed volume is 9.1% larger. In the measured cell, the relaxed fractional coordinates put every atom within 0.05 Å of its measured place."], "notes_on_the_results": {"notes": ["Relaxed PbCO₃: space group Pnma, 20 atoms in the primitive cell, 14.74 Å³ per atom, 6.02 g/cm³", "Neighbours: Pb has 9 O at 2.63 to 2.84 Å. C has 3 O at 1.30 Å. O1 has 1 C at 1.30 Å and 3 Pb (1 at 2.63 and 2 at 2.84 Å). O2 has 1 C at 1.30 Å and 3 Pb (1 at 2.72, 1 at 2.79 and 1 at 2.80 Å). The shortest Pb–C distance is 3.16 Å.", "Formation energy: −1.414 eV per atom, from fcc Pb (space group Fm-3m), graphite (space group P6_3/mmc) and O₂ molecules.", "Magnetism: no moments survive from a start with parallel spins.", "Band gap (BLYP): 3.31 eV, direct, at Γ. Spin–orbit coupling, which is left out, may narrow this gap. In our tests on 186 insulators with lead, pooled over methods from PBE and r²SCAN to hybrids and G₀W₀, it took 0.3 eV off the gap in the median, and up to 1.4."]}, "run_times": {"this_calculation": ["BLYP single point (20 atoms, 36 k-points, spin-polarised): 12 s on 4 vCPUs (Intel Xeon).", "BLYP relaxation (20 atoms, 36 k-points, 10 steps): 18 s on 4 vCPUs (Intel Xeon).", "BLYP relaxation (20 atoms, 120 k-points, 2 steps): 5 s on 16 vCPUs (AMD EPYC).", "BLYP single point with band energies (20 atoms, 36 k-points, bands at 73 k-points): 5 s on 16 vCPUs (AMD EPYC).", "BLYP single point with band energies (20 atoms, 36 k-points, bands at 11 k-points): 11 s on 4 vCPUs (Intel Xeon).", "Together these used 5.4 vCPU-minutes."]}}